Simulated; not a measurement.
{"formula": "SmTe", "space_group": "Fm-3m", "property": "relaxed structure and ground state", "method": {"name": "PBE0", "program": "dft", "in_general": "The crystal is relaxed with density functional theory in a plane-wave PAW code, using PBE0, a hybrid functional with a quarter of exact exchange, with spin. DFT starts from a learned potential's guess (PET-MAD or PET-OMat) where that lies near the starting structure, and from the starting structure too where the guess goes far. A few collinear magnetic orders are tried wherever a moment survives, and the relaxation keeps the starting symmetry unless such an order lowers it. All this is at 0 K, for perfectly ordered crystals, without zero-point energy, spin–orbit coupling, a Hubbard U or long-range dispersion forces. Here r²SCAN relaxes each crystal first and searches its magnetic orders. PBE0 then relaxes it again on a coarser k-mesh, and its energy is corrected to the usual mesh by the change that r²SCAN shows between the two. In HSE06, where we tested it, that leaves an error of about 2 meV per atom in an insulator, and up to 20 in a metal. Where both functionals give a crystal no moments and a gap of over 0.15 eV, and r²SCAN shows that the coarser mesh displaces its structure, that is corrected in the same way.", "caveats": ["Sm's 4f electrons are in the valence, without spin–orbit coupling or multiplets, so its moment is a spin moment alone. The real Sm²⁺ ion has no moment in its ground state, since its orbital moment cancels its spin. So the magnetic order here isn't real, though in our tests with r²SCAN+U it moved the gap by 0.5 eV.", "Spin–orbit coupling, which is left out, may narrow this gap. In our tests on 257 tellurides, pooled over methods from PBE and r²SCAN to hybrids and G₀W₀, it took 0.2 eV off the gap in the median, and up to 0.6.", "Its ground states have the 4f electrons of Sm in the valence, without multiplets, so a moment is a spin moment alone. The real Sm²⁺ ion has no moment in its ground state, since its orbital moment cancels its spin. So the magnetic order here isn't real, though in our tests with r²SCAN+U it moved the gap by 0.5 eV."]}, "notes": ["Sm's 4f electrons are in the valence, without spin–orbit coupling or multiplets, so its moment is a spin moment alone. The real Sm²⁺ ion has no moment in its ground state, since its orbital moment cancels its spin. So the magnetic order here isn't real, though in our tests with r²SCAN+U it moved the gap by 0.5 eV."], "caution": "Some of these results are doubtful; see the notes after them.", "values": {"volume_Å3_per_atom": 36.67, "density_g_per_cm3": 6.29, "band_gap_eV": 1.06, "least_direct_gap_eV": 1.49, "magnetic_order": "ferromagnetic", "net_spin_moment_μB_per_formula_unit": 6.0, "largest_atomic_spin_moment_μB": 5.93}, "structure": {"cell": {"a": 6.645}, "sites": [["Sm", "4a", 0, 0, 0], ["Te", "4b", 0.5, 0.5, 0.5]], "relaxed_in": "PBE0", "starting_structure": "a measured one from the Crystallography Open Database", "before_relaxation": {"space_group": "Fm-3m", "cell": {"a": 6.58}, "sites": [["Sm", "4a", 0, 0, 0], ["Te", "4b", 0.5, 0.5, 0.5]]}}, "measured": ["Measured at an unlisted temperature: a = 6.580 Å (Miller et al., Proceedings of the Conference of Rare Earth Research, 2nd, Colorado, page 233, 1962; COD 1541234). The relaxed volume is 3.0% larger."], "notes_on_the_results": {"notes": ["Relaxed SmTe: space group Fm-3m, 2 atoms in the primitive cell, 36.67 Å³ per atom, 6.29 g/cm³", "Neighbours: Sm has 6 Te at 3.32 Å [SmTe₆ octahedron]. Te has 6 Sm at 3.32 Å.", "DFT ends in this structure both from the starting structure and from a learned potential's guess.", "Elemental Sm couldn't be calculated in PBE0, so there is no formation energy.", "Magnetism: undecided, since the states that were compared may fill their orbitals differently. The results here are for the one that ends lowest, which is ferromagnetic, with a net moment of 6.00 μB per formula unit (μ₀M = 0.953 T). That doubt is from r²SCAN's search. The pairs that Te bridges at over 140° are Sm–Te–Sm at 6.64 Å (180°). The moments within atomic spheres, whose radii are about 0.4 of each atom's shortest bond and so grow with it, are Sm 5.93, Te −0.05 μB. This order is the lowest that a search in r²SCAN found from 13 collinear starts. r²SCAN ranked the orders without a gap, which changes the couplings, so an order that wasn't tried in PBE0 may lie lower. PBE0 didn't give both parallel and opposed spins in states that can be compared, so no energy between orders is given.", "PBE0 began from r²SCAN's result, and ran on a coarser k-mesh. r²SCAN makes this crystal a metal, unlike PBE0, so it can't correct the energy for that mesh, which may leave it off by a few meV per atom.", "r²SCAN had relaxed the crystal to 34.84 Å³ per atom.", "Band gap (PBE0): 1.06 eV, indirect, from Γ to X. Both edges belong to the majority spin. The least direct gap within one spin is 1.49 eV, at X. Spin–orbit coupling, which is left out, may narrow this gap. In our tests on 257 tellurides, pooled over methods from PBE and r²SCAN to hybrids and G₀W₀, it took 0.2 eV off the gap in the median, and up to 0.6. On this structure r²SCAN has no gap."]}, "run_times": {"this_calculation": ["The learned potential PET-OMat, first guess at the structure, which DFT may not use (2 atoms): 9 s on 4 vCPUs (AMD EPYC).", "r²SCAN single point, 19 runs (spin-polarised): from 3 s (2 atoms, 6×6×6 k-mesh) to 86 s (8 atoms, 256 k-points, light settings) on 4 vCPUs, summing to 5.0 min.", "r²SCAN single point (4 atoms, 1,400 k-points, spin-polarised): 39 s on 16 vCPUs (Intel Xeon).", "r²SCAN relaxation, 4 runs (2 atoms, spin-polarised): from 10 s (8×8×8 k-mesh, 3 steps) to 51 s (3,456 k-points, 4 steps) on 4 vCPUs (AMD EPYC), summing to 1.9 min.", "r²SCAN relaxation, 2 runs (4 atoms, spin-polarised, 4 steps): 66 s (1,400 k-points) and 75 s (1,728 k-points) on 16 vCPUs.", "r²SCAN+U single point, 11 runs (spin-polarised): from 2 s (2 atoms, 5×5×5 k-mesh) to 42 s (8 atoms, 256 k-points, light settings) on 4 vCPUs (AMD EPYC), summing to 2.2 min.", "r²SCAN+U single point (4 atoms, 1,728 k-points, spin-polarised): 15 s on 16 vCPUs (AMD EPYC).", "r²SCAN+U search for the lowest filling of the orbitals, 2 runs (2 atoms, 4×4×4 k-mesh, spin-polarised, light settings): 2 to 5 s each on 4 vCPUs (AMD EPYC).", "PBE0 single point, 5 runs (spin-polarised): from 12 s (2 atoms, 6×6×6 k-mesh) to 49 min (4 atoms, 432 k-points) on 16 vCPUs, summing to 59 min.", "PBEsol+U single point, 4 runs (spin-polarised): from 1 s (2 atoms, 4×4×4 k-mesh) to 4 s (4 atoms, 32 k-points) on 4 vCPUs (AMD EPYC), summing to 9 s.", "PBEsol+U search for the lowest filling of the orbitals, 2 runs (spin-polarised, light settings): 3 s (2 atoms, 4×4×4 k-mesh) and 23 s (4 atoms, 32 k-points) on 4 vCPUs (AMD EPYC).", "PBE0 relaxation, 2 runs (spin-polarised): 4.2 min (2 atoms, 864 k-points, 4 steps) and 25 min (4 atoms, 432 k-points, 3 steps) on 16 vCPUs.", "PBE0 relaxation, with its SCF unconverged, 2 runs (4 atoms, 432 k-points, spin-polarised): 3.8 to 3.9 min each on 16 vCPUs.", "r²SCAN single point with band energies, 2 runs (2 atoms, 14×14×14 k-mesh, spin-polarised): 22 s (bands at 5 k-points) and 24 s (bands at 108 k-points) on 4 vCPUs (Intel Xeon).", "PBE0 single point with band energies (2 atoms, 6×6×6 k-mesh, bands at 2 k-points, spin-polarised): 23 s on 16 vCPUs (Intel Xeon).", "Together these used 27 vCPU-hours."]}}